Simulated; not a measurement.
{"formula": "HfMnSb2", "space_group": "P-3m1", "property": "surface energy and work function", "of": {"face": "(0 0 0 1)", "termination": "half a plane of Mn, with Sb at 1.54 Å beneath it as cut"}, "method": {"name": "r²SCAN on a slab", "program": "dft", "known_error": "In our r²SCAN tests on four faces of Fe and Ni, work functions were 0.25 to 1.0 eV too low, and Fe's mean surface energy matched measurement; other magnets' are untested."}, "notes": ["The slab was started in the crystal's magnetic order, and no other was tried at the face.", "The surface stress is rough: in our test on one face of a metal, it went from 0.8 to 1.9 N/m with the mesh and the thickness.", "The moments are sizes, for each element's outermost atoms, however deep those lie. Each is within a sphere whose radius is about 0.4 of its atom's shortest bond, so a change in that bond at the face changes the value by that alone.", "The cut leaves half of one plane on each side, and a face that ends in a whole plane can have very different values.", "The cut breaks 20.9 Mn–Sb (2.81 Å) and 7.0 Hf–Mn (3.26 Å) bonds per nm², for the two new faces together.", "The slab is bare and stoichiometric. A learned potential (PET-OMat) chose its cut and starting positions, from which r²SCAN relaxed it. A reconstruction may have been missed, and no other thickness was tried.", "The values leave out spin–orbit coupling.", "The remaining notes are on the crystal's structure and ground state.", "r²SCAN can give a metal moments that are too large, or that the real one lacks, and can choose the wrong order."], "values": {"surface_energy_J_per_m2": 1.01, "work_function_eV": 3.61, "tensile_surface_stress_averaged_over_directions_N_per_m": -0.1, "outer_atoms_move_out_from_slab_middle_A": {"Mn": -0.34}, "moment_within_spheres_of_topmost_atoms_μB": {"Mn": 4.16}, "their_moment_within_spheres_in_the_crystal_μB": {"Mn": 4.07}}, "structure": {"cell": {"a": 4.076, "c": 6.513}, "sites": [["Hf", "1a", 0, 0, 0], ["Mn", "1b", 0, 0, 0.5], ["Sb", "2d", "1/3", "2/3", 0.2636]], "relaxed_in": "r²SCAN", "starting_structure": "a calculated one from the Materials Cloud three-dimensional crystals database, as copied in the data set Massive Atomic Diversity", "slab": {"atoms": 24, "thickness_A": 19.5, "surface_cell": {"a": 4.08, "b": 7.06, "gamma": 90.0}}}, "ground_state": {"method": "r²SCAN", "program": "dft", "energy_above_hull_meV_per_atom": 0, "magnetic_order": "ferromagnetic"}, "run_times": {"this_property": ["The learned potential PET-OMat, first guess at the structure, which DFT may not use (4 atoms): 11 s on 4 vCPUs (AMD EPYC).", "The learned potential PET-OMat, screening and relaxations of candidate slabs, 3 runs (at most 96 atoms): from 24 s (1 face) to 85 s (12 faces) on 16 vCPUs, summing to 2.2 min.", "r²SCAN relaxation in a fixed cell (32 atoms, 25 k-points, spin-polarised, cell with vacuum, 7 steps): 3.3 min on 16 vCPUs (Intel Xeon).", "r²SCAN single point (32 atoms, 56 k-points, spin-polarised, cell with vacuum): 2.1 min on 16 vCPUs (AMD EPYC).", "r²SCAN single point (8 atoms, 1,176 k-points, spin-polarised): 6 s on one H100 GPU.", "r²SCAN single point, 4 runs (spin-polarised): from 75 s (8 atoms, 1,120 k-points) to 4.5 min (24 atoms, 112 k-points, cell with vacuum) on 4 vCPUs, summing to 10 min.", "r²SCAN relaxation in a fixed cell (24 atoms, 54 k-points, spin-polarised, cell with vacuum, 6 steps): 82 s on 16 vCPUs (AMD EPYC).", "r²SCAN relaxation in a fixed cell (12 atoms, 54 k-points, spin-polarised, cell with vacuum, 6 steps): 4 s on one H100 GPU.", "Together these used 3.1 vCPU-hours and 11 s of an H100.", "These runs were for 3 cuts of its faces together."]}}